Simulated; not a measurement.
{"series": "Ir(CH2CHCH2)(CH2CCH2)*, on the clean faces of conductors", "what_changes": "the face", "about": "These values are gathered from the members' own records, and the series may have further members that aren't given here. A pair of members is compared in the methods that have both. The methods disagree on it if two put it in opposite orders, each by more than any stated margin, and it's otherwise too close to tell if one is within that margin. Signs are counted likewise. A percentage is null where the mean size is within the margin. Agreement between methods doesn't show that they're right.", "quantities": [{"quantity": "the energy of Ir(solid) + 6 CH4(g) → Ir(CH2CHCH2)(CH2CCH2)* + 7.5 H2(g), in eV", "methods_and_checks": ["Plane-wave PAW DFT. rev-vdW-DF2 made the structures and vibrations, from starts that learned potentials proposed, and r²SCAN+rVV10, optB88-vdW and RPBE are single points on those structures. optB88-vdW is close kin to rev-vdW-DF2, so their agreement shows little, and RPBE has no dispersion, so it binds large fragments too weakly. A star marks what is adsorbed. Each fragment is alone in its cell on a clean face, where a film that grows is crowded and rough. Energies are electronic, with no zero-point energy unless they say so. Against 9 binding energies of H, O and small molecules on Ru, Rh and Ir, derived from measurements, the mean absolute error was 0.33 eV (29% of the mean size) in rev-vdW-DF2, 0.49 (43%) in r²SCAN+rVV10, 0.33 (29%) in optB88-vdW and 0.29 (25%) in RPBE. In rev-vdW-DF2, all of them were too strong. RPBE's error is mostly that of NH₃ and two alkanes, which it binds too weakly or not at all. In rev-vdW-DF2, 7 differences between them of over 0.2 eV (0.61 on average) were 25% off, and 100% had the right sign. So rev-vdW-DF2 missed our pass mark (0.2 eV and 25%, with differences under 50% off and 85% right in sign). Trends between faces are barely tested. No measured case had a halogen, a precursor or a large ligand, or was on Mo or a compound. In all 26 whole reactions that were checked against tabulated enthalpies (of metal halides, carbonyls and RuO₄), all four methods put the way from the gaseous precursor to the film too far uphill, by a mean 1.6 to 1.9 eV a molecule (47% to 57% of the mean size). Their spread doesn't show this error, and how it's shared among the steps is unknown."], "members": [{"member": "Ir(111)", "rev-vdW-DF2": 4.86, "r²SCAN+rVV10": 5.18, "optB88-vdW": 4.84, "RPBE": 6.95}, {"member": "Ir(211)", "rev-vdW-DF2": 3.4, "r²SCAN+rVV10": 3.61, "optB88-vdW": 3.49, "RPBE": 5.61}, {"member": "IrSi(011)", "rev-vdW-DF2": 4.85, "r²SCAN+rVV10": 5.12, "optB88-vdW": 5.0, "RPBE": 6.78}], "agreement": {"margin": 0.05, "all methods but RPBE": {"on_each_member's_sign": {"agree": 3, "disagree": 0}, "on_each_pair's_order": {"agree": 2, "disagree": 1}}, "all methods": {"on_each_member's_sign": {"agree": 3, "disagree": 0}, "on_each_pair's_order": {"agree": 2, "disagree": 1}}, "r²SCAN+rVV10 against rev-vdW-DF2": {"on_each_member's_sign": {"agree": 3, "disagree": 0}, "on_each_pair's_order": {"agree": 2, "disagree": 0, "too_close_to_tell": 1}, "mean_difference": 0.267, "mean_absolute_difference_as_percent_of_the_mean_size": 6.1, "mean_absolute_difference_in_changes_between_members_as_percent_of_their_mean_size": 7.5}, "optB88-vdW against rev-vdW-DF2": {"on_each_member's_sign": {"agree": 3, "disagree": 0}, "on_each_pair's_order": {"agree": 2, "disagree": 0, "too_close_to_tell": 1}, "mean_difference": 0.0733, "mean_absolute_difference_as_percent_of_the_mean_size": 2.0, "mean_absolute_difference_in_changes_between_members_as_percent_of_their_mean_size": 11.6}, "RPBE against rev-vdW-DF2": {"on_each_member's_sign": {"agree": 3, "disagree": 0}, "on_each_pair's_order": {"agree": 2, "disagree": 0, "too_close_to_tell": 1}, "mean_difference": 2.08, "mean_absolute_difference_as_percent_of_the_mean_size": 47.5, "mean_absolute_difference_in_changes_between_members_as_percent_of_their_mean_size": 19.2}}}]}